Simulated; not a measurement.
{"formula": "Cs6IBr5", "space_group": "C2/m", "property": "band gap", "method": {"name": "HSE06, without phonons or spin–orbit coupling, but for the values that name the coupling", "program": "dft"}, "notes": ["The change that spin–orbit coupling makes to the gap is from HSE06 made self-consistent with it."], "values": {"band_gap_eV": 5.2, "gap_type": "direct", "valence_top_at": "Γ", "conduction_bottom_at": "Γ", "least_direct_gap_eV": 5.2, "band_gap_with_spin_orbit_eV": 4.93, "least_direct_gap_with_spin_orbit_eV": 4.93}, "structure": {"cell": {"a": 8.941, "b": 15.484, "c": 8.937, "beta": 109.53}, "sites": [["Cs", "4i", 0.2601, 0, 0.7457], ["Cs", "8j", 0.2418, 0.3276, 0.7434], ["I", "2a", 0, 0, 0], ["Br", "2d", 0, 0.5, 0.5], ["Br", "4g", 0, 0.3323, 0], ["Br", "4h", 0, 0.1622, 0.5]], "relaxed_in": "r²SCAN+rVV10", "starting_structure": "a calculated one from the Alexandria database"}, "ground_state": {"method": "r²SCAN+rVV10", "program": "dft", "energy_above_hull_meV_per_atom": 46, "band_gap_eV": 4.59, "band_gap_with_spin_orbit_eV": 4.35, "magnetic_order": "none"}, "notes_on_the_results": {"on_the_method": {"known_error": "In our tests on ten ionic halides to which it gave 4 to 6 eV, HSE06 was 1.1 to 2.6 eV narrower than the measured band gap."}}, "run_times": {"this_property": ["HSE06 single point with band energies (12 atoms, 12 k-points, bands at 5 k-points): 18 s on 16 vCPUs (AMD EPYC).", "HSE06 single point (12 atoms, 8 k-points): 7 s on 16 vCPUs (AMD EPYC).", "HSE06+SOC single point (12 atoms, 8 k-points): 45 s on 16 vCPUs (AMD EPYC).", "Together these used 19 vCPU-minutes."]}}